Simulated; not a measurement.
{"formula": "Na2HfTeO6", "space_group": "R-3", "property": "effective masses", "method": {"name": "r²SCAN without spin–orbit coupling or phonons, as the bare bands' conductivity masses, averaged over each edge's carriers at 300 K", "program": "The DFT code and BoltzTraP2 26.3.1", "known_error": "We have no test on bands as narrow as its holes', whose masses depend strongly on the functional, and whose real carriers often hop as small polarons, while in our tests the electrons' masses of 12 semiconductors were 8% off HSE06's."}, "notes": ["A carrier's mass is the harmonic mean over directions.", "The distance to the next band is the least at one k-point, among the states within 0.1 eV of the edge.", "Coordinates of k are in the reciprocal axes of the conventional cell.", "The remaining notes are on the crystal's structure and ground state.", "The gap in r²SCAN is typically 20 to 30% too narrow, by our tests."], "values": {"electron_mass_mₑ": 0.54, "electron_masses_by_direction_mₑ": {"in the ab plane": 0.54, "along c": 0.55}, "electron_density_of_states_mass_mₑ": 1.1, "effective_density_of_conduction_states_at_300_K_per_cm3": 2.9e+19, "conduction_bottom_at": "zone-boundary point k = (0, 0.5, 1)", "distance_to_the_next_conduction_band_eV": 2.58, "hole_mass_mₑ": 3.4, "hole_masses_by_direction_mₑ": {"in the ab plane": 4.3, "along c": 2.4}, "hole_density_of_states_mass_mₑ": 6.4, "effective_density_of_valence_states_at_300_K_per_cm3": 4e+20, "valence_top_at": "Γ", "distance_to_the_next_valence_band_eV": 0.0}, "structure": {"cell": {"a": 5.504, "c": 13.571}, "sites": [["Na", "6c", 0, 0, 0.252], ["Hf", "3a", 0, 0, 0], ["Te", "3b", 0, 0, 0.5], ["O", "18f", 0.0146, 0.436, 0.2475]], "relaxed_in": "r²SCAN", "starting_structure": "a calculated one, made by putting other elements into a structure from the Materials Project or the Crystallography Open Database and relaxing it with the learned potential PET-OMat"}, "ground_state": {"method": "r²SCAN", "program": "dft", "energy_above_hull_meV_per_atom": 0, "magnetic_order": "none"}, "notes_on_the_results": {"notes": ["Two bands meet at the valence top, to within 5 meV."]}, "run_times": {"this_property": ["r²SCAN single point with band energies (10 atoms, 4×4×4 k-mesh, bands at 74 k-points): 12 s on 4 vCPUs (Intel Xeon).", "r²SCAN single point with band energies, 4 runs (10 atoms, 4×4×4 k-mesh): from 4 s (bands at 261 k-points) to 8 s (bands at 320 k-points) on 16 vCPUs, summing to 23 s.", "BoltzTraP2, band interpolation and Boltzmann transport (10 atoms, 4 bands, 599 irreducible k-points): 11 s on 4 vCPUs (AMD EPYC).", "Together these used 7.7 vCPU-minutes."]}}